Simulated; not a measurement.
{"what": "The passage of one Ir atom through graphene with a divacancy whose 4 rim atoms are replaced by O.", "series": ["Metals through graphene with a divacancy whose 4 rim atoms are replaced by O (the metal changes)", "Ir through openings in graphene (the opening changes)"], "method": "Plane-wave PAW DFT in our DFT code, with a smooth cutoff about 570 eV, Gaussian smearing of 0.05 eV, a dipole correction and a search for lower electronic states at each minimum and top. Structures, and every value that names no other method, are from r²SCAN+rVV10 on a shifted 2×2 k-mesh, at its own lattice constant. The values of HSE06+rVV10, rev-vdW-DF2, RPBE are single points at those structures, and not their own minima or saddles. HSE06's rVV10 has our DFT code's own fitted damping. RPBE has no dispersion. VASP 6.6.1 repeated r²SCAN+rVV10's single points with its own PAW datasets, at 600 eV. Each value under energies includes the change that r²SCAN+rVV10 gave on a shifted 4×4 k-mesh. The periodic cell is neutral, with one guest, and the sheet free-standing, with no substrate, metal film or field. Energies are static, with no zero-point or thermal terms, and with collinear spin and no spin–orbit coupling.", "search": "The learned potential PET-MAD-S 1.6 proposed the structures: it dropped the atom on up to ten spots of each face (or of one, where they're alike) and put it at 16 random places in the sheet, all within 2.5 Å of the defect's middle, and relaxed 14 ways through, of which 2 had their minima relaxed in DFT. The minima and tops given here were then relaxed in r²SCAN+rVV10, with every atom free and the cell fixed, the tops by a climbing elastic band. The atom was also dropped into the widest channel, and straight over the potential's best landing, in r²SCAN+rVV10 itself. The path is the lowest over all those hops, which may be joined through copies by symmetry. Hops that looked far lower than the highest weren't climbed. No path was tried on which the atom stays behind in place of one of the sheet's, so a lower route may exist. The hops include a band down the opening's middle, which r²SCAN+rVV10 climbed with no proposal.", "lab_check": "The barriers are unchecked, as we found no measured one for a metal's passage through a known opening. Against related measurements, mostly on supported sheets or bulk crystals, r²SCAN+rVV10 missed two of our marks. Taking a top under the free atom's energy plus 0.3 eV as passable, it gave 4 of 5 reported outcomes (3 of them inferred with DFT's help), but not the only one that was blocked, Au at bilayer silica. For K on graphene it gave a binding 46% (0.46 eV) stronger, and a height just over 7% lower, than those on graphite, against marks of 25% and 7%. It met our marks on 6 bond lengths in graphene's holes (1.2% off on average; 4 are EXAFS fits of N-doped carbon powders) and on adatoms' sites and magnetism (5 of 6 right, but not Co's site).", "known_errors": "The search can miss a lower path or minimum. A second one, with other random starts and twice the effort, moved 5 of 58 random cases' barriers by over 0.1 eV: one down by 0.4 eV (53%), and four up by 8 to 14%. Another learned potential led DFT to a barrier over 0.1 eV lower in 2 of 27 (by 4 to 5%), and to such a deeper minimum in 1 of 28 (by 7% of its binding). Cells about twice as large moved 10 barriers by 0.05 eV on average (1.5% of their mean, but 45% of the smallest), and their binding energies by up to 7%, though the cases that depend most on the k-mesh weren't among them. In 4 cases VASP, on the same structures, differed by up to 0.02 eV in the barrier (at most 8%) and up to 0.13 eV in the binding energy (29% of that one).", "definitions": "A minimum counts if the guest has pulled none of the sheet's atoms from its place and lies within 3.3 Å of the defect's axis, or else only where no other was found. A landing is the lowest such one that an atom dropped from that side relaxed into, which can lie within the sheet, or at which the proposed paths stopped at over 0.5 Å from the middle on that side, if the way from there has the same top. A barrier is the path's top over that landing, so it leaves out the energy to get away again afterwards. The binding energy is the free atom's and the empty sheet's, less that of the deepest minimum that counts, which needn't lie on the path. A height is over the sheet's middle plane, as that lies about the atom. The solid metal is fcc Ir.", "empty_sheet": {"cell": "C66O4", "unstrained_lattice_constant_A": 2.455, "faces_are_alike": true, "widest_straight_channel_radius_to_the_nuclei_A": 1.9, "buckling_A": 0.01, "cell_moment_muB": {"r²SCAN+rVV10": 0.0, "HSE06+rVV10": 0.0, "rev-vdW-DF2": 0.0, "RPBE": 0.0, "r²SCAN+rVV10 in VASP": 0.0}, "work_function_of_the_upper_face_eV": 3.96, "about": "This is the lowest form that was found from starts near the plain cut. One whose atoms have hopped to other sites could be lower.", "largest_move_as_the_opening_relaxed_A": 0.1}, "free_atom_moment_muB": {"r²SCAN+rVV10": 3.0, "HSE06+rVV10": 3.0, "rev-vdW-DF2": 3.0, "RPBE": 3.0, "r²SCAN+rVV10 in VASP": 3.0}, "outcome": "A trap lies on the path, out of which the atom has to climb about 1.9 eV in r²SCAN+rVV10, more than the barrier from above. In its deepest minimum the guest has opened a bond of the sheet, and pushed one O 2.3 Å from its site. That minimum still counts, as each atom keeps at least half of its bonds.", "energies": {"barrier_from_above_eV": {"r²SCAN+rVV10": 0.87, "HSE06+rVV10": 1.24, "rev-vdW-DF2": 0.85, "RPBE": 0.69, "r²SCAN+rVV10 in VASP": 0.87}, "binding_energy_eV": {"r²SCAN+rVV10": 2.78, "HSE06+rVV10": 2.44, "rev-vdW-DF2": 2.99, "RPBE": 1.95, "r²SCAN+rVV10 in VASP": 2.76}, "top_over_the_free_atom_eV": {"r²SCAN+rVV10": -0.89, "HSE06+rVV10": -0.42, "rev-vdW-DF2": -1.25, "RPBE": -0.55, "r²SCAN+rVV10 in VASP": -0.88}, "top_over_the_deepest_minimum_eV": {"r²SCAN+rVV10": 1.89, "HSE06+rVV10": 2.02, "rev-vdW-DF2": 1.75, "RPBE": 1.39, "r²SCAN+rVV10 in VASP": 1.88}, "deepest_minimum_over_the_solid_metal_eV": {"r²SCAN+rVV10": 4.81}, "top_over_the_solid_metal_eV": {"r²SCAN+rVV10": 6.7}, "deepest_minimum_over_an_adatom_on_the_perfect_sheet_eV": {"r²SCAN+rVV10": -1.59, "HSE06+rVV10": -1.26, "rev-vdW-DF2": -1.49, "RPBE": -1.3}, "top_over_an_adatom_on_the_perfect_sheet_eV": {"r²SCAN+rVV10": 0.3, "HSE06+rVV10": 0.75, "rev-vdW-DF2": 0.26, "RPBE": 0.1}}, "agreement": {"barrier_from_above": "The 4 functionals span 0.55 eV (63% of r²SCAN+rVV10's value), and agree on the sign.", "binding_energy": "The 4 functionals span 1.04 eV (37% of r²SCAN+rVV10's value), and agree on the sign.", "top_over_the_free_atom": "The 4 functionals span 0.83 eV (93% of r²SCAN+rVV10's value), and agree on the sign."}, "landing_from_above": {"height_A": 2.06, "nearest_neighbours_A": {"C": [2.0, 2.12]}, "guest_hirshfeld_moment_muB": 1.37, "guest_bader_charge_e": 0.03, "largest_move_of_a_sheet_atom_A": 0.29, "cell_moment_muB": {"r²SCAN+rVV10": 1.0, "HSE06+rVV10": 1.0, "rev-vdW-DF2": 0.89, "RPBE": 0.99, "r²SCAN+rVV10 in VASP": 1.0}, "work_function_of_the_upper_face_eV": 4.03}, "deepest_minimum": {"height_A": -0.36, "nearest_neighbours_A": {"C": [1.9, 2.01], "O": [1.95, 2.11]}, "guest_hirshfeld_moment_muB": 0.0, "guest_bader_charge_e": 0.69, "sheet_bonds_opened": ["C–O from 1.38 to 2.90 Å"], "largest_move_of_a_sheet_atom_A": 2.3, "cell_moment_muB": {"r²SCAN+rVV10": 0.0, "HSE06+rVV10": 1.0, "rev-vdW-DF2": 0.0, "RPBE": 0.0, "r²SCAN+rVV10 in VASP": 0.0}, "about_the_moments": "On the finer k-mesh r²SCAN+rVV10 gives the cell 0.8 μB, so these moments, and the splitting of any levels, come partly from the coarser one.", "work_function_of_the_upper_face_eV": 4.07}, "top_of_the_path": {"height_A": 2.22, "nearest_neighbours_A": {"C": [1.84]}, "guest_hirshfeld_moment_muB": 1.28, "guest_bader_charge_e": 0.01, "sheet_bonds_opened": ["C–O from 1.38 to 2.24 Å"], "largest_move_of_a_sheet_atom_A": 0.9, "cell_moment_muB": {"r²SCAN+rVV10": 1.0, "HSE06+rVV10": 1.0, "rev-vdW-DF2": 1.01, "RPBE": 1.01, "r²SCAN+rVV10 in VASP": 1.0}, "work_function_of_the_upper_face_eV": 4.39, "energy_of_bending_the_sheet_alone_eV": 3.18}, "lower_minimum_with_an_atom_of_the_sheet_out_of_its_place": {"under_the_deepest_that_counts_eV": 1.47, "height_A": -0.5, "from_the_axis_A": 2.4, "nearest_neighbours_A": {"C": [1.84, 1.96, 1.99, 2.06]}, "sheet_bonds_opened": ["C–C from 1.40 to 3.01 Å", "C–C from 1.43 to 3.52 Å", "C–O from 1.38 to 3.44 Å"]}, "path": {"about": "From above to below, in r²SCAN+rVV10, without the finer mesh. Energies count from the landing from above, and the images' include the smearing's entropy.", "steps": [{"minimum_eV": 0.0, "height_A": 2.06, "nearest_neighbours_A": {"C": [2.0, 2.12]}}, {"hop": "climbed", "top_eV": 0.88, "images_height_A": [2.06, 2.07, 2.22, 1.87, 1.81, 0.57, -0.36], "images_eV": [0.0, -0.16, 0.88, -0.14, -0.34, -0.48, -1.02], "images_cell_moment_muB": [1.0, 1.0, 1.0, 1.0, 1.0, 1.0, 0.0], "its_dips_relaxed": [{"minimum_eV": -0.18, "height_A": 2.08, "nearest_neighbours_A": {"C": [1.99, 2.09]}}]}, {"minimum_eV": -1.02, "height_A": -0.36, "nearest_neighbours_A": {"C": [1.9, 2.01], "O": [1.95, 2.11]}}, {"hop": "climbed", "top_eV": 0.14, "images_height_A": [-0.36, -0.21, -0.45, -0.12, 0.0], "images_eV": [-1.02, -0.91, 0.14, -0.53, -0.58], "images_cell_moment_muB": [0, 0, 0, 0, 0]}, {"minimum_eV": -0.58, "height_A": 0.0, "nearest_neighbours_A": {"C": [1.98, 1.98], "O": [1.98, 1.98]}}, {"hop": "a copy of another by symmetry", "top_eV": 0.14, "images_height_A": [-0.0, 0.12, 0.45, 0.21, 0.36], "images_eV": [-0.58, -0.53, 0.14, -0.91, -1.02], "images_cell_moment_muB": [0, 0, 0, 0, 0]}, {"minimum_eV": -1.02, "height_A": 0.36, "nearest_neighbours_A": {"C": [1.9, 2.01], "O": [1.95, 2.11]}}, {"hop": "a copy of another by symmetry", "top_eV": 0.88, "images_height_A": [0.36, -0.57, -1.81, -1.87, -2.22, -2.07, -2.06], "images_eV": [-1.02, -0.48, -0.34, -0.14, 0.88, -0.16, 0.0], "images_cell_moment_muB": [0.0, 1.0, 1.0, 1.0, 1.0, 1.0, 1.0], "its_dips_relaxed": [{"minimum_eV": -0.18, "height_A": -2.08, "nearest_neighbours_A": {"C": [1.99, 2.09]}}]}, {"minimum_eV": 0.0, "height_A": -2.06, "nearest_neighbours_A": {"C": [2.0, 2.12]}}], "higher_paths_tops_eV": [1.05, 2.39]}, "structures": {"about": "Cartesian positions in Å, from r²SCAN+rVV10, of the guest and of 24 of the sheet's atoms about its way.", "cell": [[14.728, 0.0, 0.0], [-7.364, 12.755, 0.0], [0.0, 0.0, 14.0]], "empty": ["C -1.78 2.49 0.00", "O -0.58 1.81 0.00", "C -1.82 3.88 0.00", "O 0.58 -1.81 0.00", "C 1.78 -2.49 0.00", "O 1.86 0.41 0.00", "C 3.04 -0.30 0.00", "C 0.63 2.48 0.00", "C 1.84 1.78 0.00", "C 0.63 3.90 0.00", "C 2.98 -1.72 0.00", "C -5.51 0.35 0.00", "C -4.27 -0.37 0.00", "C -3.07 -3.91 0.00", "C -1.85 -4.61 0.00", "C -4.30 -1.79 0.00", "C -3.06 -2.49 0.00", "C -3.04 0.30 0.00", "O -1.86 -0.41 0.00", "C -4.24 2.45 0.00", "C -2.98 1.72 0.00", "C -0.63 -3.90 0.00", "C -1.84 -1.78 0.00", "C -0.63 -2.48 0.00"], "landing_from_above": ["Ir -2.97 0.98 2.16", "C -1.76 2.51 0.04", "O -0.57 1.82 -0.02", "C -1.81 3.90 0.01", "O 0.57 -1.82 -0.04", "C 1.78 -2.49 -0.03", "O 1.85 0.41 -0.02", "C 3.04 -0.30 -0.03", "C 0.63 2.49 -0.02", "C 1.84 1.79 -0.02", "C 0.63 3.91 -0.02", "C 2.98 -1.72 -0.03", "C -5.51 0.33 0.04", "C -4.30 -0.39 0.09", "C -3.07 -3.91 0.01", "C -1.85 -4.62 0.00", "C -4.30 -1.79 0.01", "C -3.06 -2.50 0.01", "C -3.01 0.27 0.29", "O -1.85 -0.43 -0.12", "C -4.25 2.46 0.08", "C -2.97 1.74 0.18", "C -0.63 -3.91 0.00", "C -1.84 -1.79 -0.02", "C -0.62 -2.50 -0.02"], "deepest_minimum": ["Ir -1.26 0.01 -0.78", "C -1.88 2.59 0.16", "O -0.67 1.83 0.09", "C -1.84 3.95 0.24", "O 0.61 -1.93 -0.44", "C 1.81 -2.52 -0.16", "O 1.84 0.40 -0.05", "C 3.04 -0.30 -0.06", "C 0.60 2.49 0.10", "C 1.81 1.78 0.05", "C 0.60 3.91 0.16", "C 2.99 -1.72 -0.09", "C -5.48 0.38 -0.06", "C -4.22 -0.30 -0.24", "C -3.06 -3.90 -0.14", "C -1.85 -4.64 -0.04", "C -4.23 -1.75 -0.28", "C -3.04 -2.51 -0.37", "C -3.03 0.47 -0.27", "O -1.71 -1.39 -2.07", "C -4.30 2.53 0.16", "C -3.07 1.85 0.05", "C -0.60 -3.96 -0.07", "C -1.75 -1.94 -0.83", "C -0.56 -2.64 -0.39"], "top_of_the_path": ["Ir -2.26 -0.24 2.13", "C -1.80 2.50 0.19", "O -0.60 1.82 0.22", "C -1.82 3.90 0.08", "O 0.60 -1.87 -0.29", "C 1.79 -2.50 -0.15", "O 1.85 0.40 0.05", "C 3.03 -0.30 -0.01", "C 0.60 2.48 0.12", "C 1.82 1.78 0.07", "C 0.62 3.90 0.08", "C 2.98 -1.72 -0.07", "C -5.52 0.35 0.13", "C -4.30 -0.36 0.20", "C -3.05 -3.88 -0.08", "C -1.85 -4.62 -0.08", "C -4.27 -1.76 -0.02", "C -3.03 -2.47 -0.14", "C -3.11 0.37 0.61", "O -1.72 -0.59 -0.87", "C -4.26 2.48 0.15", "C -3.01 1.78 0.27", "C -0.61 -3.93 -0.12", "C -1.78 -1.76 -0.45", "C -0.59 -2.55 -0.26"]}, "run_times": ["relaxation with r²SCAN+rVV10 in our DFT code (2 atoms): 4 s on 8 vCPUs (AMD EPYC).", "starting structures, relaxed by the learned potential PET-MAD-S 1.6 (70 atoms): 58 s on 4 vCPUs (AMD EPYC).", "r²SCAN+rVV10 relaxations in our DFT code, with searches for lower electronic states, 17 runs (70 to 71 atoms): 95 to 1,654 s each on 16 vCPUs (AMD EPYC, Intel Xeon).", "a search for resting places and paths, by the learned potential PET-MAD-S 1.6 (71 atoms): 1,725 s on 8 vCPUs (AMD EPYC).", "r²SCAN+rVV10 climbing elastic band in our DFT code, with a search for lower electronic states at its top, 7 runs (71 atoms): 501 to 8,921 s each on 16 vCPUs (AMD EPYC, Intel Xeon).", "single points in our DFT code, with searches for lower electronic states, by r²SCAN+rVV10, rev-vdW-DF2, RPBE, 5 runs (1 to 71 atoms): 139 to 1,058 s each on 16 vCPUs (AMD EPYC).", "HSE06+rVV10 single point in our DFT code, started from r²SCAN+rVV10's, with searches for lower electronic states, 5 runs (1 to 71 atoms): 32 to 106 s each on one H200.", "single points in our DFT code, with searches for lower electronic states, by r²SCAN+rVV10 (70 atoms): 159 s on 16 vCPUs (AMD EPYC).", "r²SCAN+rVV10 relaxation of the solid metal in our DFT code (1 atoms): 9 s on 8 vCPUs (AMD EPYC)."]}